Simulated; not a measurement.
{"formula": "VF4", "space_group": "I4/mmm", "property": "magnetic ordering temperature, exchange couplings and magnons", "method": {"name": "r²SCAN+U+rVV10 (U = 1 eV on V) fit to collinear orders' energies, with a classical Monte Carlo", "program": "The DFT code and UppASD 6.0.2", "known_error": "On oxides and fluorides with a U it was mostly too low, and came within a quarter of the measured ordering temperature for 7 of 9 in our first test but only 1 of 11 in a second, where it gave 0.1 to 2 times the measured one, and it was far too high for a ferromagnetic iodide."}, "notes": ["The couplings are from the energies of collinear orders, with the relaxed crystal held. 16 runs were made, in cells of up to 20 atoms. The k-meshes have 45 to 100 points.", "The Curie–Weiss temperature is much rougher than an ordering temperature, and can have the wrong sign where couplings compete.", "A coupling's neighbours are the number of such pairs that an atom of its first site has, on average.", "With the same couplings, quantum spins S would have mean-field and Curie–Weiss temperatures (S + 1)/S times as large as these classical ones.", "With a U the couplings and magnons may still be too strong. Classical spins order too low, which can hide that in the temperature.", "The remaining notes are on the crystal's structure and ground state.", "In our tests on five chlorides and bromides, the gap in r²SCAN with a U was up to 1.5 eV too narrow. We have tested no fluoride, whose gap may be several eV too narrow.", "r²SCAN+U+rVV10 can choose the wrong magnetic order, or give one to a crystal that really has none.", "A U can give moments to a compound with one d electron that really has none, as it does the metal SrVO₃, and VO₂, whose ions really pair."], "caution": "Some of these results are doubtful; see the notes after them.", "structure": {"cell": {"a": 3.835, "c": 7.966}, "sites": [["V", "2a", 0, 0, 0], ["F", "4c", 0, 0.5, 0], ["F", "4e", 0, 0, 0.2174]], "relaxed_in": "r²SCAN+U+rVV10 (U = 1 eV on V)", "starting_structure": "a calculated one from the Open Quantum Materials Database"}, "values": {"neel_temperature_K": 49, "mean_field_temperature_K": 117, "curie_weiss_temperature_K": -124, "model_keeps_the_order": true, "magnon_bandwidth_meV": 60, "fastest_magnon_speed_km_per_s": 25, "mean_spins_with_what_they_induce_μB": {"V": 1.0}, "chief_couplings": [{"pair": "V–V", "distance_Å": 3.83, "neighbours": 4, "spins": "opposed", "J_meV": -7.81}, {"pair": "V–V", "distance_Å": 5.42, "neighbours": 4, "spins": "parallel", "J_meV": -0.14}, {"pair": "V–V", "distance_Å": 7.67, "neighbours": 4, "spins": "parallel", "J_meV": -0.09}]}, "ground_state": {"method": "r²SCAN+U+rVV10", "program": "dft", "energy_above_hull_meV_per_atom": 0, "magnetic_order": "antiferromagnetic"}, "notes_on_the_results": {"notes": ["They are fitted to E = −Σ J e·e over pairs of unit vectors, so a positive J favours parallel spins. There are 5 couplings, out to 7.7 Å, which take in those of longer bonds. Of the couplings, 2 are too small to tell from none, and taken as none. The fit misses the energies by 0.04 meV per spin, where those energies span 31 meV per spin.", "All of one atom's couplings add up to: V +30.3 meV. In such a sum each counts as positive where it favours this order. In the model, parallel spins lie 31 meV per spin above this order, with the structure held.", "In the model this order is stable against every small turn, so no spiral, canting or other order lies lower.", "In one direction its order has next to no stiffness, since its layers or chains are hardly coupled or since couplings cancel, and a lone layer or chain of such spins never quite orders. So the Monte Carlo's figure is only an estimate: the temperature at which the order spreads across the finite sample that was simulated, or across one of its layers. Whether and where the real crystal orders would depend on its anisotropy and on quantum fluctuations, which are left out.", "The magnons are from linear spin-wave theory without anisotropy. The long waves' speed in the slowest direction couldn't be settled."]}, "run_times": {"this_property": ["r²SCAN+U+rVV10 single point, 10 runs (spin-polarised): from 11 s (10 atoms, 72 k-points) to 31 s (20 atoms, 48 k-points) on 4 vCPUs, summing to 2.9 min.", "r²SCAN+U+rVV10 single point, 6 runs (20 atoms, 48 k-points, spin-polarised): 5 to 16 s each on 16 vCPUs, summing to 52 s.", "UppASD, classical Heisenberg Monte Carlo temperature scan with the model's ground state and spin waves (2 spins and 12 couplings per cell, supercells of some thousands of spins): 43 s on 16 vCPUs (AMD EPYC).", "Together these used 37 vCPU-minutes."]}}